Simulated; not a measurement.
{"step": "Rh(CH2CHCHCH2)(Cp)* + O* → Rh(Cp)* + CH2CHCHCH2O*", "abbreviations": {"Cp": "cyclopentadienyl, C5H5"}, "face": "Rh(211)", "about": "Part of a network of reactions for the thermal atomic layer deposition of Rh on itself. The slab was cut from the crystal at rev-vdW-DF2's lattice (a = 3.811 Å), and is 8.4 Å thick, with its lowest 50% of atoms held. It has (111) terraces three atoms wide, between (100) steps. In rev-vdW-DF2's tests of this slab with Cl, CO and an adatom, a finer k-mesh than the energies' moved an energy of adsorption by up to 0.02 eV (1.3%), a wider cell (where the site was the same) by 0.006 eV (0.4%), and more held layers by 0.03 eV (1.7%), where the percentages are of those energies' mean size. The clean slab has no moment in rev-vdW-DF2, but r²SCAN+rVV10 has a magnetic state that is 2 meV an atom lower, which isn't used.", "method": "Plane-wave PAW DFT in our DFT code. rev-vdW-DF2 made the structures and vibrations, from starts that learned potentials proposed, and r²SCAN+rVV10, optB88-vdW and RPBE are single points on those structures. optB88-vdW is close kin to rev-vdW-DF2, so their agreement shows little, and RPBE has no dispersion, so it binds large fragments too weakly. A star marks what is adsorbed. Each fragment is alone in its cell on a clean face, where a film that grows is crowded and rough. Energies are electronic, with no zero-point energy unless they say so. The slab is Rh120, with its lowest 60 atoms held, in a cell of 1.78 nm² by 27.5 Å, with a dipole correction. Its k-mesh is 2×2 shifted for structures and 2×2 shifted for energies, which are extrapolated from a Gaussian smearing of 0.2 eV. Each energy had a search for lower electronic states. rev-vdW-DF2's also tested for a magnet, and the other methods have spin only where it found one. Wavenumbers are with the slab held still, so by the reduced mass the stretch of a bond to one of its atoms is too low, by up to about half where that atom is much the lighter. Reactants and products are each at their lowest found, and apart, from runs that aren't among those timed here. For a metal complex that any cycle doses, a whole silane, H2, O2, O3 and N2O, that is only among the forms in which it lands from the gas. Atoms count as bonded within 1.22 times the sum of their covalent radii plus 0.1 Å, and hollows of different stacking aren't told apart.", "search": "The learned potential PET-MAD began 64 scans, and refined the lowest, which it also tried at 24 other places. Another learned potential climbed from 32 copies of the lowest tops. DFT tried 2 of the lowest paths, and a lower one may exist. Moves between sites and conformers are taken to be faster than the step. One calculator jumped between all these structures, which is the likely cause of any warning on its trajectory's energy.", "known_errors": ["Against 15 barriers of small molecules on Ru, Rh, Ir and NiAl, derived from measurements (three are those of functionals that match molecular beams, one of them RPBE), the mean absolute error was 0.41 eV (46% of the mean size) in rev-vdW-DF2, 0.50 (55%) in r²SCAN+rVV10, 0.35 (39%) in optB88-vdW and 0.16 (18%) in RPBE. On average rev-vdW-DF2 put the 7 from the gas 0.56 eV (77%) too low, the 5 splittings on the surface 0.29 eV (31%) too low and the 3 recombinations 0.28 eV (22%) too high. In rev-vdW-DF2, 29 differences between them of over 0.2 eV (0.87 on average) were 58% off, and 86% had the right sign. So rev-vdW-DF2 missed our pass mark (0.2 eV and 25%, with differences under 50% off and 85% right in sign). RPBE met it. Trends between faces are barely tested. No measured case had a halogen, a precursor or a large ligand, or was on Mo or a silicide.", "In all 26 whole reactions that were checked against tabulated enthalpies (of metal halides, carbonyls and RuO₄), all four methods put the way from the gaseous precursor to the film too far uphill, by a mean 1.6 to 1.9 eV a molecule (47% to 57% of the mean size). Their spread doesn't show this error, and how it's shared among the steps is unknown.", "A random 162 steps were searched again on PET-MAD alone, about three times as hard and from another seed. In rev-vdW-DF2 its top was over 0.1 eV lower (about 14% of a typical barrier) in 24, and that much higher in 11. Only 10 of the lower ones were converged saddles that lead to the products, and those were at most 0.5 eV lower.", "As a test of the program alone, VASP made r²SCAN+rVV10 single points on the same structures for 1099 steps of smaller fragments without spin. Its barriers differed from our DFT code's by a mean 0.004 eV (0.6% of their mean size), and by at most 0.03."], "outcome": "On the lowest proposed path DFT couldn't converge this step's saddle, so the barrier is only an estimate, which may be too high or too low. The top is no stationary point: DFT relaxed it with its reacting coordinates held where PET-MAD's path was highest, and with springs on any other bond within the adsorbate that was about to part. ", "reaction_energy_eV": {"rev-vdW-DF2": -0.62, "r²SCAN+rVV10": -0.68, "optB88-vdW": -0.61, "RPBE": -0.87, "range": "0.26 eV, 37% of their mean size (0.07 eV without RPBE)", "signs": "agree"}, "in_rev-vdW-DF2": {"apart": {"Rh(CH2CHCHCH2)(Cp)*": "Rh to 5 Rh; C to 2 Rh; C to 1 Rh (×4)", "O*": "O to 2 Rh", "Rh(Cp)*": "Rh to 5 Rh; C to 1 Rh (×4)", "CH2CHCHCH2O*": "C to 1 Rh (×3); O to 2 Rh"}, "at_the_top": {"bonds_to_the_slab_Å": {"Rh1–Rh(s)": [2.6, 2.63, 2.85], "C5–Rh(s)": [2.09], "C7–Rh(s)": [2.39], "C9–Rh(s)": [2.14], "O22–Rh(s)": [1.94, 2.06, 2.11]}, "own_bonds_Å": {"Rh1–C2": 2.17, "C2–C5": 1.47, "C5–C7": 1.45, "C7–C9": 1.42, "Rh1–C12": 2.25, "Rh1–C14": 2.26, "C12–C14": 1.42, "Rh1–C16": 2.26, "C14–C16": 1.43, "Rh1–C18": 2.22, "C16–C18": 1.43, "Rh1–C20": 2.23, "C12–C20": 1.43, "C18–C20": 1.43}, "bader_charge_e": -0.61, "bader_charges_e": {"Rh1": 0.32, "C2": -0.11, "C5": -0.08, "C7": -0.07, "C9": -0.09, "C12": -0.07, "C14": -0.07, "C16": -0.09, "C18": -0.08, "C20": -0.08, "O22": -0.77}, "work_function_eV": {"clean": 5.14, "with_it": 4.41}, "d_band_centre_of_the_bonded_atoms_when_clean_eV": -1.74, "largest_move_of_a_slab_atom_Å": 0.39, "wavenumbers_cm-1": "22 50 54 66 93 108 132 136 202 257 266 286 299 309 318 347 408 428 488 528 532 533 560 724 734 770 789 797 800 814 822 862 867 900 910 936 984 986 1010 1027 1033 1037 1060 1103 1143 1216 1235 1325 1331 1343 1379 1395 1399 1411 1456 2963 2976 3003 3017 3027 3028 3060 3115 3125 3139 3159"}}, "notes": ["Whatever has over nine atoms other than H is in a wider cell than the rest. Each energy is taken against its own cell's clean slab."], "notes_on_the_results": {"doubts": ["Rh(Cp)* has a ring that lies on the slab, and holds its Rh by only one carbon, so it's well on the way to splitting."]}, "run_times": ["a search for a fragment's poses with the learned potential PET-MAD (141 atoms): 1,648 s on 16 vCPUs (AMD EPYC).", "a search for a step's saddles with the learned potential PET-MAD (142 atoms): 7,728 s on 16 vCPUs (AMD EPYC).", "rev-vdW-DF2 search for a saddle and its ends in our DFT code, with the learned potential PET-MAD choosing the steps (142 atoms): 27,166 s on 16 vCPUs (Intel Xeon).", "rev-vdW-DF2 relaxation of a slab in our DFT code (120 atoms): 124 s on 16 vCPUs (AMD EPYC).", "rev-vdW-DF2 single point on a slab in our DFT code, with a search for lower electronic states, 3 runs (120 to 142 atoms): 92 to 2,248 s each on 16 vCPUs (AMD EPYC, Intel Xeon).", "r²SCAN+rVV10 single point on a slab in our DFT code, with a search for lower electronic states, 2 runs (120 to 142 atoms): 231 to 407 s each on 16 vCPUs (AMD EPYC).", "optB88-vdW single point on a slab in our DFT code, with a search for lower electronic states, 2 runs (120 to 142 atoms): 102 to 150 s each on 16 vCPUs (AMD EPYC).", "RPBE single point on a slab in our DFT code, with a search for lower electronic states, 2 runs (120 to 142 atoms): 76 to 155 s each on 16 vCPUs (AMD EPYC).", "searches for saddles and their ends with a learned potential, and not DFT (142 atoms): 41 s on one shared H100.", "rev-vdW-DF2 force constants of an adsorbate by finite differences in our DFT code, 4 runs (142 atoms): 2,493 to 7,751 s each on 16 vCPUs (AMD EPYC, Intel Xeon)."]}